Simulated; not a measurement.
{"formula": "MgCoRhGe", "space_group": "F-43m", "property": "relaxed structure and formation energy", "method": {"name": "r²SCAN", "program": "dft", "known_error": "On magnetic metals in our tests, it missed measured formation enthalpies by 0.08 eV per atom and volumes by 2% on average. Its competing phases and elements may have used any of our builds. Put on one zero, their energies agreed within 0.13 meV per atom in nine of ten, but about one magnetic run in fifty ended in another state."}, "notes": ["A learned potential took the relaxation's first steps, and DFT finished it. No distortion of lower symmetry was looked for, except any that an order of spins or orbitals brings, so the crystal may be unstable against one.", "The hull is built from a list of measured and predicted phases of these elements, in the same method. Most of those were relaxed by a learned potential and then loosely by DFT, which in a few left the potential's cell as it was.", "In our tests the cohesive energies of 22 transition metals missed by 0.4 eV per atom on average, and a compound carries its elements' errors in proportion.", "The states at the Fermi level are averaged over about 0.1 eV.", "Our list of phases has no other structure of this formula, so none was compared.", "r²SCAN puts the magnetic metals Cr, Fe and Co too low in energy beside many of their compounds, so one that has been made can seem unstable, most of all where that element is among its competing phases. In our tests, the formation energies of CoSb, Co₂P, Zr₂Co, HfCo₂, FeGe, FeSi and Cr₃Si lay about 0.1 to 0.2 eV per atom above measured ones, but those of Pt's alloys with Cr or Fe (CrPt₃, FePt, FePt₃ and Fe₃Pt) lay about as far below.", "r²SCAN can give a metal moments that are too large, or that the real one lacks, and can choose the wrong order."], "caution": "Some of these results are doubtful; see the notes after them.", "values": {"formation_energy_eV_per_atom": -0.327, "energy_above_hull_meV_per_atom": 126, "cohesive_energy_eV_per_atom": 4.27, "band_gap_eV": 0.0, "states_at_fermi_level_per_eV_per_atom": 0.23, "unenhanced_sommerfeld_coefficient_mJ_per_K2_per_mol_of_atoms": 0.54, "density_g_per_cm3": 8.09, "volume_Å3_per_atom": 13.27, "magnetic_order": "antiferromagnetic", "kind_of_order_is_decided_in_this_method": true, "net_moment_μB_per_formula_unit": 0.0, "dimensions_of_bonding": 3, "is_polar": false, "nearest_neighbours_Å": {"Co–Ge": 2.58, "Mg–Co": 2.58, "Mg–Rh": 2.58}, "neighbours": {"Mg": "4 Co at 2.58 Å, 4 Rh at 2.58 Å and 6 Ge at 2.98 Å", "Co": "4 Mg at 2.58 Å, 4 Ge at 2.58 Å and 6 Rh at 2.98 Å", "Rh": "4 Mg at 2.58 Å, 4 Ge at 2.58 Å and 6 Co at 2.98 Å", "Ge": "4 Co at 2.58 Å, 4 Rh at 2.58 Å and 6 Mg at 2.98 Å"}, "lowest_mixture_of_other_formulas": [{"formula": "MgRhGe", "space_group": "Pnma", "share_of_atoms": 0.75, "formation_energy_eV_per_atom": -0.605, "structure_is_from": "Alexandria"}, {"formula": "Co", "share_of_atoms": 0.25}], "energy_above_that_mixture_meV_per_atom": 126}, "structure": {"cell": {"a": 5.966}, "sites": [["Mg", "4a", 0, 0, 0], ["Co", "4c", 0.25, 0.25, 0.25], ["Rh", "4d", 0.75, 0.75, 0.75], ["Ge", "4b", 0.5, 0.5, 0.5]], "relaxed_in": "r²SCAN", "before_relaxation": {"source": "a calculated one from the Open Quantum Materials Database", "space_group": "F-43m", "cell": {"a": 5.972}, "sites": [["Mg", "4a", 0, 0, 0], ["Co", "4c", 0.25, 0.25, 0.25], ["Rh", "4d", 0.75, 0.75, 0.75], ["Ge", "4b", 0.5, 0.5, 0.5]]}}, "notes_on_the_results": {"notes": ["The formation energy is relative to hcp Mg, ferromagnetic fcc Co (lower in r²SCAN than its usual form), fcc Rh and diamond Ge.", "In its magnetic order, a distortion strains the crystal by up to 1.4%, which is averaged out in the structure that is given.", "It has no gap, as the valence and conduction bands overlap, by at least 0.60 eV."]}, "run_times": {"relaxation_and_ground_state": ["The learned potential PET-OMat, first guess at the structure, which DFT may not use (4 atoms): 8 s on 4 vCPUs (Intel Xeon).", "r²SCAN single point, 8 runs: from 5 s (4 atoms, 9×9×9 k-mesh, light settings) to 42 s (16 atoms, 216 k-points, spin-polarised, light settings) on 4 vCPUs, summing to 2.4 min.", "r²SCAN single point, 2 runs (spin-polarised): 27 s (8 atoms, 2,048 k-points) and 47 s (16 atoms, 1,024 k-points) on 16 vCPUs (AMD EPYC).", "r²SCAN relaxation (4 atoms, 9×9×9 k-mesh, spin-polarised, 4 steps): 13 s on 4 vCPUs (AMD EPYC).", "r²SCAN relaxation, 3 runs (spin-polarised): from 12 s (4 atoms, 16×16×16 k-mesh, 5 steps) to 25 s (8 atoms, 2,048 k-points, 4 steps) on 16 vCPUs (AMD EPYC), summing to 59 s.", "r²SCAN single point with band energies, 4 runs (16 atoms, 1,024 k-points, spin-polarised): from 47 s (bands at 42 k-points) to 2.8 min (bands at 303 k-points) on 16 vCPUs (AMD EPYC), summing to 5.6 min.", "Together these used 2.3 vCPU-hours."]}}